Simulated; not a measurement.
{"formula": "Sc6Ni2Ge", "space_group": "Immm", "property": "electric field gradients and quadrupole couplings", "method": {"name": "r²SCAN", "program": "our DFT code", "known_error": "In our tests on 74 crystals, 83 quadrupole couplings of various elements lay typically 10% from the measured ones, and within 25% four times in five, though small ones can be far off."}, "notes": ["The gradients are for atoms at rest. Vzz is the tensor's principal value of largest size. A coupling is the size of eQVzz/h, for the isotope's tabulated quadrupole moment Q (Stone, IAEA, INDC(NDS)-0833, 2021). A site's number counts its element's sites in the structure's order."], "caution": "Some of these results are doubtful; see the notes after them.", "values": {"sites": {"Sc1": {"Vzz_1e21_V_per_m2": -1.86, "asymmetry": 0.58, "Vzz_axis": "at 78° to its shortest bond (to Ni)", "isotope": "45Sc", "quadrupole_coupling_size_MHz": 9.91, "highest_NQR_line_MHz": 2.05}, "Sc2": {"Vzz_1e21_V_per_m2": 0.42, "asymmetry": 0.98, "isotope": "45Sc", "quadrupole_coupling_size_MHz": 2.23, "highest_NQR_line_MHz": 0.428}, "Sc3": {"Vzz_1e21_V_per_m2": -4.64, "asymmetry": 0.74, "Vzz_axis": "towards a neighbouring Ni", "isotope": "45Sc", "quadrupole_coupling_size_MHz": 24.7, "highest_NQR_line_MHz": 4.98}, "Ni1": {"Vzz_1e21_V_per_m2": 8.85, "asymmetry": 0.93, "isotope": "61Ni", "quadrupole_coupling_size_MHz": 34.7, "highest_NQR_line_MHz": 19.7}, "Ni2": {"Vzz_1e21_V_per_m2": -6.29, "asymmetry": 0.72, "isotope": "61Ni", "quadrupole_coupling_size_MHz": 24.7, "highest_NQR_line_MHz": 13.4}, "Ge1": {"Vzz_1e21_V_per_m2": 3.63, "asymmetry": 0.08, "isotope": "73Ge", "quadrupole_coupling_size_MHz": 17.2, "highest_NQR_line_MHz": 2.87}, "Ge2": {"Vzz_1e21_V_per_m2": 4.06, "asymmetry": 0.82, "isotope": "73Ge", "quadrupole_coupling_size_MHz": 19.2, "highest_NQR_line_MHz": 3.03}}}, "structure": {"cell": {"a": 8.667, "b": 8.781, "c": 9.244}, "sites": [["Sc", "8l", 0, 0.2975, 0.2309], ["Sc", "8m", 0.1997, 0, 0.1725], ["Sc", "8n", 0.2896, 0.3181, 0], ["Ni", "4g", 0, 0.1483, 0], ["Ni", "4i", 0, 0, 0.3689], ["Ge", "2b", 0, 0.5, 0.5], ["Ge", "2d", 0.5, 0, 0.5]], "relaxed_in": "r²SCAN", "starting_structure": "a calculated one from the Alexandria database"}, "ground_state": {"method": "r²SCAN", "program": "our DFT code", "energy_above_hull_meV_per_atom": 41, "magnetic_order": "none"}, "notes_on_the_results": {"notes": ["The gradient at Ni1 and Ni2 is less sure than the known error says. In our repeats of gradients over 0.3 × 10²¹ V/m² that passed our other checks, our DFT code's and VASP's sizes differed by over a quarter at 17 of 48 sites of Ni and 12 of 44 of Ir, against 4% of all others.", "At Ni1, Ni2, Ge1 and Ge2, a coarser mesh of k-points may change the gradient by up to a quarter, or by 0.04 × 10²¹ V/m² where it is small.", "Where the asymmetry is near 1, Vzz's sign and axis say little."]}, "run_times": {"this_property": ["Our DFT code, r²SCAN single point with electric field gradients, 2 runs (18 atoms): 17 s (256 k-points) and 56 s (576 k-points) on 16 vCPUs."]}}